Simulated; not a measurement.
{"title": "On Fe(110) with an adatom, one Fe atom takes 2 hfac", "sort": "ligands on a metal's adatom", "process": "A model of a step in thermal atomic layer etching. Materials and reagents are varied systematically, so this pair needn't be a known or workable etch.", "surface": "Fe(110) with an adatom. The reacting atom is the added Fe. It starts with 4 Fe as neighbours.", "notation": "Each energy is that of its equation's right side less the left, so it's negative where energy is released. What isn't in square brackets is a gas. hfac is hexafluoroacetylacetonate.", "series": [{"series": "On metals with an adatom, a metal atom takes 2 hfac", "what_changes": "the surface", "here": "Fe(110) with an adatom"}, {"series": "On Fe(110) with an adatom, one Fe atom takes 2 of an anionic ligand", "what_changes": "the ligand", "here": "hfac"}, {"series": "On Fe(110) with an adatom, one Fe atom takes one hfac after another", "what_changes": "their number", "here": 2}], "method": {"slab": "The slab was cut from the crystal at r²SCAN+rVV10's lattice, with 3 atomic layers, of which the lowest is held at the bulk's places. One further atom sits where the crystal would go on. For this record DFT relaxed all but the 25 held atoms of the slab's 76 (Fe₇₆), in a periodic cell of 14.27 by 12.36 Å at 55° (1.44 nm²) that is 25 Å high.", "dft": "Plane-wave PAW DFT in our DFT code, with a cutoff of 570 eV (around which the plane waves fade out), a 3×3 mesh of k-points centred on Γ, Gaussian smearing of 0.1 eV and a dipole correction. Each gas is one molecule in a box, at the same cutoff. Structures were converged on r²SCAN+rVV10's own forces, to 0.03 eV/Å unless a doubt says otherwise, by our optimiser, in which a learned potential only chooses the next point. Each energy is then a single point with a search for lower electronic states, magnetic ones included. That search keeps the metal's magnetic order.", "search": "Each changed surface was searched with the potential PET-MAD-S 1.6, learned from r²SCAN without spin, with D3(BJ) added, in 144 to 192 relaxations from random starts, short hot dynamics and ligands placed anew. The lowest forms were then annealed and ranked again by a second learned potential, for further starts. Only forms in which every ligand is whole and bonded to the reacting atom, and no other metal atom has moved by over 1.6 Å, were counted. Each ligand also had to be no more than 0.3 Å further from the adatom than from the terrace. Molecules' shapes and spins were searched with the learned potential OrbMol-v2. DFT relaxed the lowest one or few of each, and its own lowest is given. A lower form may exist.", "crystal": "The bulk crystal is Fe in the space group Im-3m, relaxed in r²SCAN+rVV10, with a 23×23×23 mesh of k-points."}, "known_errors": ["This sort of step hasn't been checked against measurements on surfaces.", "A search with twice the effort and another seed led DFT to a form of one of the changed surfaces over 0.1 eV lower in 11 of 46 repeated cases (by up to 1.33 eV). Those repeats were made without any deeper search. On halides, slabs with 1.5 to 2.1 times the atoms changed 12 cases' energies by 0.076 eV on average (2.1% of their mean size), and by at most 0.22. VASP, on the same structures and where it found the same total moments, changed 26 cases' energies by 0.035 eV on average (1.3% of their mean size), and by at most 0.18. A finer k-mesh changed 24 cases' energies by 0.007 eV on average (0.2% of their mean size), and by at most 0.08.", "Molecules and crystals passed our check of the changes between like cases, against measured or tabulated enthalpies, which include the vibrations that these energies lack. r²SCAN+rVV10's mean errors, with their shares of the enthalpies' mean size, were 0.17 eV (5%) for 19 sublimations of halides, 0.10 eV (9%) for 13 gaseous dimers and adducts, 0.31 eV (33%) for 9 gas reactions that each exchange two to four F for Cl (half of it from InF₃ alone) and 0.33 eV (35%) for 4 reactions that form gaseous acetylacetonates. In the first two groups its values mostly lie above the enthalpies. On r²SCAN+rVV10's structures the four shares were 4, 8, 50 and 52% in HSE06-D3(BJ); 11, 10, 39 and 46% in rev-vdW-DF2; 43, 42, 41 and 53% in RPBE; 4, 5, 35 and 24% in ωB97M-V.", "Energies are electronic ones, extrapolated to no smearing, with no zero-point, thermal or entropy terms and no spin–orbit coupling. They hold for this slab and coverage, and the slab's size wasn't varied for this case.", "These are differences between minima. No barrier was calculated, nor any decomposition of the ligands, and each gas is the one written molecule, though some would condense or form larger ones."], "doubts": ["Some of these results are doubtful; see the notes after them."], "values": [{"quantity": "energy to take up the last ligand from its acid", "definition": "[the surface with 1 hfac on its Fe atom] + Hhfac → [the surface with 2 hfac on its Fe atom] + 0.5 H₂", "eV": {"r²SCAN+rVV10": -3.38, "rev-vdW-DF2": -3.05, "RPBE": -0.79}}, {"quantity": "energy for the atom to leave with its ligands", "definition": "[the surface with 2 hfac on its Fe atom] → [the surface without its Fe atom] + Fe(hfac)₂", "eV": {"r²SCAN+rVV10": 5.49, "rev-vdW-DF2": 4.93, "RPBE": 0.58}, "agreement": "The 2 methods with dispersion agree on the sign, and span 0.56 eV, or 10% of r²SCAN+rVV10's value. RPBE, without dispersion, has the same sign as r²SCAN+rVV10."}, {"quantity": "energy of the whole removal from this site", "definition": "[the starting surface] + 2 Hhfac → [the surface without its Fe atom] + Fe(hfac)₂ + H₂", "eV": {"r²SCAN+rVV10": -0.95, "rev-vdW-DF2": -0.62, "RPBE": -0.63}, "agreement": "The 2 methods with dispersion agree on the sign, and span 0.33 eV, or 35% of r²SCAN+rVV10's value. RPBE, without dispersion, has the same sign as r²SCAN+rVV10."}, {"quantity": "energy of the whole removal from the bulk crystal", "definition": "[one Fe atom's share of the bulk crystal] + 2 Hhfac → Fe(hfac)₂ + H₂", "eV": {"r²SCAN+rVV10": -0.36, "rev-vdW-DF2": 0.22, "RPBE": 0.05}, "agreement": "The 2 methods with dispersion disagree on the sign, and span 0.58 eV, or 161% of r²SCAN+rVV10's value. RPBE, without dispersion, has the opposite sign to r²SCAN+rVV10."}], "notes": ["In the surface with 1 hfac on its Fe atom one hfac has a Bader charge of -2.0, so the surface has reduced it, and it's no longer a plain singly charged anion.", "In the surface with 2 hfac on its Fe atom one hfac has a Bader charge of -2.1, so the surface has reduced it, and it's no longer a plain singly charged anion."], "states": {"about": "All of these are r²SCAN+rVV10's, unless a key names another method. An atom's number is its place in the cell, and a bonded neighbour is any atom within about 1.3 times the sum of the covalent radii. Atoms' moments are Hirshfeld's. Where a molecule has no bound empty level, its LUMO is a state of its box. A d band's centre is taken from 10 eV below the Fermi level to 5 eV above. The dipole is the whole cell's, and is positive where its positive end is on top. Numbers differ from state to state. Positions are those of the reacting atom, its ligands and their bonded neighbours, or of the atoms around a vacancy, with the vacuum along +z.", "each": [{"state": "the starting surface", "formula": "Fe₇₆", "bonded_neighbours_Å": {"Fe76": "Fe63 2.33, Fe64 2.33, Fe59 2.61, Fe68 2.61"}, "bonds_that_tie_it_to_the_surface_Å": {"Fe76": [2.33, 2.33, 2.61, 2.61]}, "bader_charges_e": {"Fe76": 0.1}, "moments_muB": {"cell": 213.09, "Fe76": 3.38}, "work_function_eV": 4.7, "d_band_centres_from_the_fermi_level_eV": {"Fe76": -1.51}, "cell's_moment_by_method_muB": {"r²SCAN+rVV10": 213.1, "rev-vdW-DF2": 197.6, "RPBE": 199.4}, "dipole_e_Å": 0.22, "positions_Å": "Fe59 9.99 2.06 10.01; Fe63 8.53 4.04 9.91; Fe64 11.45 4.04 9.91; Fe68 9.99 6.02 10.01; Fe76 9.99 4.03 11.72"}, {"state": "the surface with 1 hfac on its Fe atom", "formula": "Fe₇₆C₅HO₂F₆", "other_starts_relaxed_by_dft_lie_higher_by_eV": [0.0, 0.19, 0.22, 0.22], "bonded_neighbours_Å": {"Fe76": "O77 1.98, Fe64 2.28, Fe68 2.40, Fe63 2.68"}, "bonds_that_tie_it_to_the_surface_Å": {"Fe76": [2.28, 2.4, 2.68]}, "ligands'_bonds_to_metal_atoms_Å": ["hfac: O77–Fe59 2.18, O77–Fe63 2.07, O77–Fe76 1.98, C78–Fe58 2.09, C83–Fe54 2.23, C83–Fe58 2.24, C84–Fe54 1.99, O89–Fe55 1.98, O89–Fe59 2.06"], "rise_from_its_starting_place_Å": 0.07, "bader_charges_e": {"Fe76": 0.47, "O77": -1.21, "O89": -1.16, "sum over the ligands": -2.02}, "moments_muB": {"cell": 211.82, "Fe76": 3.36, "O77": 0.13, "O89": 0.11}, "work_function_eV": 4.8, "d_band_centres_from_the_fermi_level_eV": {"Fe76": -1.54}, "dipole_e_Å": 0.15}, {"state": "the surface with 2 hfac on its Fe atom", "formula": "Fe₇₆C₁₀H₂O₄F₁₂", "other_starts_relaxed_by_dft_lie_higher_by_eV": [0.08, 0.11, 0.37, 0.37], "bonded_neighbours_Å": {"Fe76": "O77 1.97, O91 1.97, O103 2.06, O89 2.06, Fe63 2.44, Fe68 2.44"}, "bonds_that_tie_it_to_the_surface_Å": {"Fe76": [2.44, 2.44]}, "ligands'_bonds_to_metal_atoms_Å": ["hfac: O77–Fe64 2.00, O77–Fe76 1.97, C78–Fe69 2.08, C83–Fe69 2.27, C83–Fe73 2.22, C84–Fe73 2.02, O89–Fe68 2.12, O89–Fe72 2.14, O89–Fe76 2.06", "hfac: O91–Fe67 2.00, O91–Fe76 1.97, C92–Fe62 2.08, C97–Fe58 2.22, C97–Fe62 2.27, C98–Fe58 2.02, O103–Fe59 2.14, O103–Fe63 2.12, O103–Fe76 2.06"], "rise_from_its_starting_place_Å": 0.23, "bader_charges_e": {"Fe76": 1.19, "O77": -1.18, "O89": -1.19, "O91": -1.18, "O103": -1.19, "sum over the ligands": -4.1}, "moments_muB": {"cell": 211.23, "Fe76": 3.35, "O77": 0.1, "O89": 0.1, "O91": 0.1, "O103": 0.1}, "work_function_eV": 4.96, "d_band_centres_from_the_fermi_level_eV": {"Fe76": -1.56}, "cell's_moment_by_method_muB": {"r²SCAN+rVV10": 211.2, "rev-vdW-DF2": 194.7, "RPBE": 196.6}, "dipole_e_Å": 0.02, "positions_Å": "Fe58 7.04 2.01 10.05; Fe59 10.05 2.05 10.13; Fe62 5.63 3.99 10.07; Fe63 8.59 4.02 9.84; Fe64 11.49 4.12 10.13; Fe67 7.07 5.98 10.13; Fe68 9.96 6.08 9.84; Fe69 12.93 6.10 10.07; Fe72 8.51 8.04 10.13; Fe73 11.52 8.09 10.05; Fe76 9.28 5.05 11.95; O77 11.22 4.71 12.02; C78 12.28 5.59 11.98; C79 13.32 5.13 12.99; F80 14.38 5.95 13.06; F81 13.79 3.89 12.68; F82 12.79 5.05 14.22; C83 12.06 7.05 11.94; C84 10.78 7.76 11.91; C85 10.58 8.79 12.99; F86 11.67 9.53 13.22; F87 10.23 8.21 14.15; F88 9.57 9.65 12.67; O89 9.60 7.06 11.69; H90 12.84 7.61 12.45; O91 7.34 5.38 12.02; C92 6.28 4.50 11.98; C93 5.24 4.96 12.99; F94 4.77 6.20 12.68; F95 4.18 4.14 13.06; F96 5.76 5.04 14.22; C97 6.49 3.05 11.94; C98 7.77 2.33 11.91; C99 7.98 1.30 12.99; F100 6.88 0.57 13.22; F101 8.33 1.89 14.15; F102 8.98 0.45 12.67; O103 8.95 3.03 11.69; H104 5.72 2.48 12.45"}, {"state": "Hhfac", "formula": "C₅H₂O₂F₆", "bonded_neighbours_Å": {"H1": "O14 1.01"}, "bader_charges_e": {"H1": 0.65, "O14": -1.16}}, {"state": "H₂", "formula": "H₂", "bonded_neighbours_Å": {"H1": "H2 0.74"}, "bader_charges_e": {"H1": 0.0, "H2": 0.0}}, {"state": "the surface without its Fe atom", "formula": "Fe₇₅", "other_starts_relaxed_by_dft_lie_higher_by_eV": [0.0, 0.0, 0.0], "moments_muB": {"cell": 209.74}, "work_function_eV": 4.97, "dipole_e_Å": 0.0}, {"state": "Fe(hfac)₂", "formula": "FeC₁₀H₂O₄F₁₂", "bonded_neighbours_Å": {"Fe1": "O16 1.92, O2 1.92, O14 1.92, O28 1.92"}, "bader_charges_e": {"Fe1": 1.59, "O2": -1.2, "O14": -1.2, "O16": -1.2, "O28": -1.2}, "moments_muB": {"molecule": 4.0, "Fe1": 3.68, "O2": 0.11, "O14": 0.11, "O16": 0.11}, "homo_lumo_gap_eV": {"r²SCAN+rVV10": 1.73}, "positions_Å": "Fe1 10.00 10.76 9.55; O2 8.65 9.68 10.38; C3 8.37 8.48 10.09; C4 7.24 7.90 10.94; F5 7.58 7.93 12.24; F6 6.13 8.62 10.79; F7 6.96 6.63 10.62; C8 8.98 7.69 9.12; C9 10.01 8.18 8.32; C10 10.65 7.28 7.26; F11 11.96 7.14 7.50; F12 10.51 7.83 6.04; F13 10.10 6.06 7.23; O14 10.52 9.35 8.36; H15 8.64 6.68 8.97; O16 11.35 11.55 10.66; C17 11.63 12.79 10.73; C18 12.76 13.11 11.72; F19 12.41 12.70 12.95; F20 13.04 14.41 11.77; F21 13.87 12.46 11.37; C22 11.03 13.82 10.01; C23 10.00 13.58 9.10; C24 9.37 14.74 8.34; F25 9.51 14.56 7.02; F26 9.92 15.92 8.66; F27 8.06 14.81 8.61; O28 9.50 12.45 8.81; H29 11.36 14.83 10.17"}]}, "notes_on_the_results": {"doubts": ["In the surface with 2 hfac on its Fe atom the ligands come within 2.6 Å of their periodic images, so its energy is that of a crowded layer."]}, "run_times": ["r²SCAN+rVV10 relaxation in our DFT code, with the learned potential PET-OMat choosing the steps, 5 runs (75 to 76 atoms): 467 to 2,136 s each on 32 vCPUs (AMD EPYC, Intel Xeon).", "r²SCAN+rVV10 single point in our DFT code, with a search for lower electronic states, 15 runs (75 to 104 atoms): 394 to 1,190 s each on 32 vCPUs (AMD EPYC, AMD EPYC 9755, Intel Xeon, Intel Xeon 6975P-C).", "rev-vdW-DF2 single point in our DFT code, with a search for lower electronic states, 4 runs (75 to 104 atoms): 232 to 463 s each on 32 vCPUs (AMD EPYC, Intel Xeon).", "RPBE single point in our DFT code, with a search for lower electronic states, 4 runs (75 to 104 atoms): 270 to 395 s each on 32 vCPUs (AMD EPYC, Intel Xeon).", "search for low forms with the learned potential PET-MAD and D3(BJ), 3 runs (75 to 104 atoms): 1,671 to 2,132 s each on 16 vCPUs (AMD EPYC).", "r²SCAN+rVV10 relaxation in our DFT code, with the learned potential PET-MAD choosing the steps, 10 runs (90 to 104 atoms): 1,580 to 2,816 s each on 32 vCPUs (AMD EPYC, Intel Xeon).", "anneals by molecular dynamics, and relaxations with a learned potential, and not DFT, 3 runs (75 to 104 atoms): 36 to 161 s each on one shared H100.", "search for a molecule's low forms with the learned potential OrbMol-v2, 3 runs (2 to 29 atoms): 16 to 522 s each on 8 vCPUs (AMD EPYC).", "r²SCAN+rVV10 relaxation of a molecule in our DFT code, with the learned potential OrbMol-v2 choosing the steps, 3 runs (2 to 29 atoms): 10 to 1,403 s each on 16 vCPUs (AMD EPYC, Intel Xeon).", "r²SCAN+rVV10 single point of a molecule in our DFT code, with a search for lower electronic states, 2 runs (15 to 29 atoms): 29 to 319 s each on 16 vCPUs (AMD EPYC, AMD EPYC 9755).", "rev-vdW-DF2 single point of a molecule in our DFT code, with a search for lower electronic states, 2 runs (15 to 29 atoms): 20 to 155 s each on 16 vCPUs (AMD EPYC, Intel Xeon).", "RPBE single point of a molecule in our DFT code, with a search for lower electronic states, 2 runs (15 to 29 atoms): 13 to 116 s each on 16 vCPUs (AMD EPYC, Intel Xeon).", "r²SCAN+rVV10 single point of a molecule in our DFT code, with a search for lower electronic states (2 atoms): 37 s on 8 vCPUs (AMD EPYC).", "rev-vdW-DF2 single point of a molecule in our DFT code, with a search for lower electronic states (2 atoms): 16 s on 8 vCPUs (AMD EPYC).", "RPBE single point of a molecule in our DFT code, with a search for lower electronic states (2 atoms): 8 s on 8 vCPUs (AMD EPYC).", "r²SCAN+rVV10 single point of the bulk crystal in our DFT code, with a search for lower electronic states (1 atoms): 4 s on 16 vCPUs (AMD EPYC).", "rev-vdW-DF2 single point of the bulk crystal in our DFT code, with a search for lower electronic states (1 atoms): 6 s on 16 vCPUs (AMD EPYC).", "RPBE single point of the bulk crystal in our DFT code, with a search for lower electronic states (1 atoms): 4 s on 16 vCPUs (AMD EPYC)."]}